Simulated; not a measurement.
{"formula": "CsCdSb", "space_group": "P4/nmm", "property": "relaxed structure and formation energy", "method": {"name": "r²SCAN+rVV10", "program": "dft"}, "notes": ["A learned potential took the relaxation's first steps, and DFT finished it. No distortion of lower symmetry was looked for, except any that an order of spins or orbitals brings, so the crystal may be unstable against one.", "The values with spin–orbit coupling rest on a further run, with no atom moved. All the others leave it out.", "The hull is built from a list of measured and predicted phases of these elements, in the same method. Most of those were relaxed by a learned potential and then loosely by DFT, which in a few left the potential's cell as it was.", "The formation energy is relative to bcc Cs, hcp Cd and rhombohedral Sb."], "caution": "Some of these results are doubtful; see the notes after them.", "values": {"formation_energy_eV_per_atom": -0.535, "energy_above_hull_meV_per_atom": 0, "cohesive_energy_eV_per_atom": 2.17, "band_gap_eV": 0.0, "states_at_fermi_level_per_eV_per_atom": 0.09, "unenhanced_sommerfeld_coefficient_mJ_per_K2_per_mol_of_atoms": 0.22, "density_g_per_cm3": 5.67, "volume_Å3_per_atom": 35.84, "magnetic_order": "none", "formation_energy_with_spin_orbit_eV_per_atom": -0.536, "band_gap_with_spin_orbit_eV": 0.0, "states_at_fermi_level_with_spin_orbit_per_eV_per_atom": 0.09, "dimensions_of_bonding": 3, "is_polar": false, "nearest_neighbours_Å": {"Cd–Sb": 2.97, "Cs–Sb": 3.77}, "neighbours": {"Cs": "5 Sb (4 at 3.77 and 1 at 4.10 Å), 4 Cd at 3.97 Å and 4 Cs at 4.37 Å [1 more Sb at 4.78 Å]", "Cd": "4 Sb at 2.97 Å, 4 Cd at 3.48 Å and 4 Cs at 3.97 Å", "Sb": "4 Cd at 2.97 Å and 5 Cs (4 at 3.77 and 1 at 4.10 Å) [1 more Cs at 4.78 Å]"}, "lowest_mixture_of_other_formulas": [{"formula": "Cs3Cd4Sb4", "space_group": "I-43m", "share_of_atoms": 0.739, "formation_energy_eV_per_atom": -0.432, "structure_is_from": "Alexandria"}, {"formula": "Cs4CdSb2", "space_group": "R-3m", "share_of_atoms": 0.226, "formation_energy_eV_per_atom": -0.571, "structure_is_from": "OQMD"}, {"formula": "CsCd13", "space_group": "Fm-3c", "share_of_atoms": 0.035, "formation_energy_eV_per_atom": -0.088, "structure_is_from": "the Materials Project"}], "energy_above_that_mixture_meV_per_atom": -83}, "structure": {"origin_choice": 2, "cell": {"a": 4.92, "c": 8.884}, "sites": [["Cs", "2c", 0.25, 0.25, 0.3507], ["Cd", "2a", 0.75, 0.25, 0], ["Sb", "2c", 0.25, 0.25, 0.8124]], "relaxed_in": "r²SCAN+rVV10", "before_relaxation": {"source": "a calculated one from the Open Quantum Materials Database", "space_group": "P4/nmm", "origin_choice": 2, "cell": {"a": 5.002, "c": 9.043}, "sites": [["Cs", "2c", 0.25, 0.25, 0.3421], ["Cd", "2a", 0.75, 0.25, 0], ["Sb", "2c", 0.25, 0.25, 0.8141]]}}, "notes_on_the_results": {"notes": ["The states at the Fermi level are averaged over about 0.1 eV. Its bands overlap so little that this average may be what gives it most of them, so they and the Sommerfeld coefficient are only rough.", "Another structure of this formula, one from OQMD in space group P6_3/mmc, lies 18 meV per atom above the crystal.", "The relaxed crystal is itself among the listed phases, one built by analogy with a form of KCdSb.", "No lower state came from starting with parallel spins.", "It has no gap, as the valence and conduction bands overlap, by at least 0.14 eV.", "With spin–orbit coupling it has no gap, as the valence and conduction bands overlap by at least 0.11 eV. Without it there is none, as they overlap by at least 0.14 eV. The two overlaps come from different k-points, so a change in them needn't all be the coupling's.", "Its bands, in r²SCAN+rVV10, touch or overlap only slightly, and that functional can close a real gap."], "on_the_method": {"known_error": "On compounds with a large volume per atom in our tests, it missed measured formation enthalpies by 0.06 eV per atom and volumes by 1.7% on average. Its competing phases and elements may have used any of our builds. Put on one zero, their energies agreed within 0.13 meV per atom in nine of ten, but about one magnetic run in fifty ended in another state."}}, "run_times": {"relaxation_and_ground_state": ["The learned potential PET-MAD, first guess at the structure, which DFT may not use (6 atoms): 9 s on 4 vCPUs (AMD EPYC).", "r²SCAN+rVV10 single point, 4 runs (6 atoms): from 7 s (150 k-points, light settings) to 18 s (75 k-points, spin-polarised) on 4 vCPUs (Intel Xeon), summing to 45 s.", "r²SCAN+rVV10 relaxation (6 atoms, 192 k-points, 6 steps): 29 s on 4 vCPUs (Intel Xeon).", "r²SCAN+rVV10 relaxation (6 atoms, 392 k-points, 5 steps): 32 s on 16 vCPUs (Intel Xeon).", "r²SCAN+rVV10 single point with band energies, 2 runs (6 atoms, 192 k-points): 9 s (bands at 123 k-points) and 23 s (bands at 337 k-points) on 16 vCPUs (Intel Xeon).", "r²SCAN+rVV10 single point with band energies, 2 runs (6 atoms, 192 k-points): 15 s (bands at 11 k-points) and 16 s (bands at 20 k-points) on 4 vCPUs (Intel Xeon).", "r²SCAN+rVV10 single point with density of states (6 atoms, 108 k-points, 864-point k-mesh for the density of states): 18 s on 4 vCPUs (Intel Xeon).", "r²SCAN+rVV10+SOC single point with density of states (6 atoms, 108 k-points, 864-point k-mesh for the density of states): 58 s on 16 vCPUs (Intel Xeon).", "r²SCAN+rVV10+SOC single point with band energies, 2 runs (6 atoms, 108 k-points): 11 s (bands at 13 k-points) and 18 s (with a search for the band edges over many further k-points) on 16 vCPUs (Intel Xeon).", "Together these used 49 vCPU-minutes."]}}